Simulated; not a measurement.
{"material": "amorphous Si₉₂Mg₈ oxynitride with 17% N", "nominal_atomic_percent": {"Mg": 2.89, "N": 10.86, "O": 53.03, "Si": 33.22}, "how_its_cells_were_made": "The learned potential PET-MAD-S 1.6 cooled 6 melts of about 101 atoms (starting temperature 4100 to 4500 K) at 90 to 98 K/ps, with its pressure corrected to DFT's, to 45% of their starting temperature, and then to 300 K in a few ps. VASP, in r²SCAN+rVV10 without spin, then relaxed each glass's atoms and volume at 0 K. Springs kept the hot anions from pairing. So fast a quench leaves more disorder than a real glass has, and the composition may really crystallise or unmix.", "cell": "Number 6 of 6. One cell's values scatter about the glass's.", "atoms_in_the_cell": {"Mg": 3, "N": 12, "O": 55, "Si": 35}, "structure": {"method": "A learned potential's quench, last relaxed in r²SCAN+rVV10 by our DFT code.", "cubic_cell_side_angstrom": 11.133, "positions_angstrom": {"Mg": [[9.89, 1.88, 2.6], [8.09, 3.56, 9.74], [8.5, 6.87, 0.74]], "N": [[9.37, 3.73, 3.42], [6.19, 3.7, 10.42], [9.71, 7.81, 8.47], [8.33, 5.66, 9.55], [3.1, 9.9, 9.19], [8.38, 8.7, 1.69], [6.96, 4.43, 4.52], [11.04, 9.68, 6.31], [7.92, 9.31, 6.94], [8.63, 6.37, 2.99], [9.31, 0.62, 7.06], [7.51, 6.89, 7.16]], "O": [[7.57, 1.9, 3.4], [3.01, 1.17, 9.41], [6.06, 10.86, 2.56], [7.95, 3.99, 7.64], [2.25, 4.17, 2.37], [1.91, 7.36, 9.57], [7.31, 10.84, 0.29], [3.45, 8.03, 4.87], [1.93, 5.87, 5.11], [7.12, 4.65, 1.65], [0.94, 10.54, 3.93], [4.15, 2.34, 2.44], [10.99, 5.27, 8.98], [5.6, 5.99, 3.36], [4.29, 3.7, 4.63], [1.61, 5.96, 0.52], [2.74, 2.75, 0.26], [9.64, 9.9, 10.75], [0.83, 8.71, 0.34], [5.52, 8.48, 6.22], [10.1, 2.9, 8.18], [10.38, 5.74, 5.09], [0.07, 5.64, 2.59], [0.91, 0.04, 10.45], [2.71, 1.46, 4.51], [2.52, 6.76, 2.73], [5.31, 1.23, 4.52], [0.25, 1.25, 5.48], [0.49, 9.44, 8.88], [5.63, 8.9, 0.66], [0.75, 4.39, 6.81], [7.8, 1.84, 8.73], [4.78, 5.95, 5.85], [6.65, 0.6, 6.85], [4.45, 4.65, 1.09], [3.65, 3.92, 9.24], [0.62, 1.83, 2.89], [9.39, 0.23, 1.82], [4.54, 7.68, 9.77], [7.39, 8.08, 4.44], [5.39, 2.59, 8.03], [7.14, 8.32, 9.6], [4.57, 0.03, 0.3], [3.37, 7.66, 7.46], [6.3, 6.45, 0.18], [9.75, 8.97, 4.01], [8.51, 2.55, 5.76], [0.56, 7.14, 6.96], [5.55, 0.2, 9.12], [0.88, 8.02, 4.29], [5.77, 5.25, 8.31], [1.24, 3.07, 9.18], [1.02, 0.55, 7.78], [10.46, 6.82, 10.82], [7.6, 10.86, 4.77]], "Si": [[10.93, 0.27, 6.68], [0.59, 5.8, 6.01], [4.16, 11.11, 9.87], [4.28, 7.48, 6.13], [9.94, 5.29, 3.56], [8.09, 3.17, 4.35], [8.77, 2.36, 7.35], [8.56, 8.15, 3.27], [3.22, 8.16, 8.99], [9.84, 6.33, 9.35], [0.07, 9.36, 4.59], [0.97, 7.19, 10.88], [7.39, 5.46, 8.05], [0.06, 9.8, 10.54], [5.9, 10.47, 0.99], [1.6, 5.59, 2.1], [4.08, 2.17, 4.06], [8.06, 8.18, 8.22], [5.91, 7.86, 10.59], [10.99, 8.49, 7.55], [7.97, 10.91, 6.39], [6.32, 1.3, 8.23], [0.23, 3.89, 8.24], [5.31, 4.97, 4.67], [2.24, 7.21, 4.24], [6.63, 0.61, 3.8], [2.67, 2.79, 9.81], [5.96, 4.82, 0.51], [7.08, 8.12, 6.01], [1.16, 1.05, 4.12], [8.7, 10.23, 0.98], [1.69, 10.94, 9.02], [5.26, 3.89, 9.03], [7.15, 5.42, 3.11], [3.44, 3.46, 1.53]]}}, "density": {"method": "The volume that VASP's r²SCAN+rVV10 gave after the learned potential's quench.", "known_error": "It was 4% from the measured density (root mean square) in 45 oxide glasses and dense films.", "g_per_cm3": 2.53}, "thermal_conductivity": {"method": "Calculated by the harmonic theory of Allen and Feldman, in r²SCAN+rVV10 without spin, by our plane-wave PAW DFT code. That relaxed the cell's atoms again at its volume, to 0.003 eV/Å, and found its force constants by perturbation theory, at 500 eV and Γ. They were interpolated to 4×4×4 wavevectors, with the long-ranged forces of the Born charges. A mode's diffusivity sums its couplings to the others by the heat flux, and we gave that sum's delta function a Gaussian's standard deviation of 1.5 meV, which is four spacings of the lower half of the modes. The modes have Bose–Einstein statistics, and the structure is frozen at every temperature. Anharmonicity, the long free paths of sound waves, any electrons' heat and a film's interfaces are left out.", "known_error": "It usually reads low, and it failed its check on films. For about 55 bulk oxide glasses at room temperature, it gave a median 0.8 of the measured value, and 0.65 to 1.1 for eight in ten. About a quarter of those were measured as diffusivities, which we multiplied by our own heat capacities. For 19 oxide and nitride films the median was 0.8 too, but that range was 0.5 to 1.6, and it predicted the changes between one laboratory's films no better than assuming none. In–Zn and In–Ga–Zn oxides read 0.45 to 0.75, and no oxide of Hf or Zr could be checked. Other temperatures are nearly unchecked, and the cold values can be much lower still, as Si₃N₄'s was at 100 K.", "at_300_k_w_per_m_k": 1.02, "along_x_y_and_z_at_300_k_w_per_m_k": [1.09, 0.967, 1.0], "by_temperature_w_per_m_k": {"100 K": 0.458, "150 K": 0.67, "200 K": 0.823, "250 K": 0.935, "300 K": 1.02, "400 K": 1.14, "500 K": 1.21, "600 K": 1.25}}, "dielectric_response": {"method": "Perturbation theory in r²SCAN+rVV10 by our DFT code, on a shifted 2×2×2 mesh, with the ions' part from the harmonic modes at Γ. One soft mode can dominate that part in a cell.", "known_error": "These weren't themselves checked against measurements. In 356 oxide cells both constants were a median 2% above those of a method in VASP, whose static constant erred by about 25% against measured oxides. That one was 1.6 to 1.8 times too high for five of nine films with much La or Zr, and only 0.4 to 0.6 of the four highest measured constants, those of Nb₂O₅, SrTa₂O₆, LaLuO₃ and a bismuth borate.", "electronic_dielectric_constant": 2.55, "static_dielectric_constant": 5.5, "mean_born_charges_e": {"Mg": 1.97, "N": -2.03, "O": -1.71, "Si": 3.22}}, "run_times": ["r²SCAN+rVV10 relaxation, perturbation theory with a field and Allen–Feldman sums in our DFT code (105 atoms): 427 s on 16 vCPUs (AMD EPYC)."]}